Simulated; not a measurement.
{"film": "amorphous InGaZnO₄ (cooled at 3 K/ps)", "defect": "one added H", "method": "Plane-wave PAW DFT in VASP 6.6.1, with the potentials In_d, Ga_d_GW, Zn, O and H, at 450 eV, in a periodic amorphous cell of about 72 metal atoms, made self-consistent at the one k-point (¼, ¼, ¼). Each run begins with a rough one in PBEsol, which in a charged cell gives a BRMIX warning, as it starts from neutral atoms. Every run is a single point at a structure that r²SCAN relaxed in our DFT code, in a cell that a learned potential had quenched. A defect's structure is a minimum from a search about one site. It needn't be the lowest there, nor its charge the stable one. The cell has one defect for about 100 O, and a uniform background cancels any charge. Its O are matched to the perfect film's by the least movement, which also names any vacant site, and a distance from the defect is from the nearest of that site and its H. r²SCAN and LAK are meta-GGAs, and HSE06 is a screened hybrid. A shift is a core electron's binding energy, as XPS sees it, less its element's mean in the perfect cell. An initial-state shift has no hole, and is that of the depth of r²SCAN's 1s level, for the metals too. A shift with the hole comes from the cost in total energy of taking an electron from one atom's O 1s, In 3d, Ga 2p or Zn 2p shell and out of the cell, while the valence electrons relax, without spin, and the atoms and the other core electrons are held. That cost less the 1s level's depth is set against its mean over eight O, or two atoms of that metal, drawn at random from the perfect cell, and the difference is added to the initial-state shift. A defect's cell is aligned with the perfect one on the levels of the half of the atoms that lie furthest from the defect. The atoms described are any hydroxyl's O, the nearest metal to any H on metal and, where electrons are trapped, the nearby metal or pair of metals whose spheres gain most s electrons in r²SCAN. Beside an H, those must also match the metals that hold the electrons in our DFT code. If that leaves no O or no metal, the most changed one is added, which is that within 4 Å whose 1s level the defect moves most, up or down. In, Ga and Zn count as bonded to O within 2.65, 2.35 and 2.5 Å, and to H within 2.45, 2.2 and 2.25, and H to O within 1.3.", "film's_making": "The film is modelled by 8 cubic, periodic and stoichiometric cells of 168 atoms, with no surface and no hydrogen of their own. A learned potential cooled each from a melt, at 3 K/ps from 1,900 to 700 K, at no pressure. r²SCAN relaxed the cells to zero pressure, though a cube keeps a shear stress of about 1 GPa, and aged them: it put a vacancy (neutral, and +2) or a proton at each O, or a hydride beside each metal atom, relaxed, undid that and relaxed again, and kept any form that was over 0.04 eV lower with no O–O or metal–metal bond. A wider search can still find lower ones. A sputtered or ALD film isn't made so, and its structure may differ.", "known_errors": "An initial-state shift can have the wrong sign beside a defect: in our first 450 or so defects, r²SCAN's hole added 0.4 to 1.0 eV at a hydroxyl, and took 0.3 to 1.0 eV from a metal with trapped electrons, 0.2 ± 0.1 from a hydride's metal and 0.1 ± 0.2 from an O beside a vacancy. Beside a charged defect that was alone, with no free carriers, the shifts would be roughly 0.2 eV higher for each positive charge and lower for each negative one, which can be 100% of them, and that isn't added. The few drawn atoms leave the zero of the shifts with a hole unsure by about 0.04 eV, or 8% of a shift of 0.5 eV. In five defects' cells, a cutoff of 600 eV or four k-points moved r²SCAN's shifts by at most 0.01 eV, or 2% of their mean size. Between gases, such shifts were within about 5% of those of PySCF with all electrons, though each metal had only two or three gases. No larger cell was tried, and no second code has repeated a film.", "lab_check": "Against hydroxyls' measured O 1s shifts in eight crystalline hydroxides and oxyhydroxides, r²SCAN's were 14% (0.16 eV) off on average, mostly too small, which passes our bar of 25%. LAK's and HSE06's were 12% off. In amorphous InGaZnO₄, ZnGa₂O₄ and ZnAl₂O₄, seven separations of O 1s from a metal's line, less the same in that metal's own oxide, were 92% (0.23 eV) off in r²SCAN, which misses that bar, though the sources themselves scatter by 0.1 to 0.3 eV. The shifts of metal–metal bonds in GaSe and InSe had the right sign and were 33% too small, but are too few for a test. No shift at a vacancy or a hydride was checked.", "series": "XPS shifts: added H atoms in amorphous InGaZnO₄ (cooled at 3 K/ps)", "cell": {"name": "cell 4, site 98", "atoms_with_no_defect": "In24 Ga24 Zn24 O96", "side_Å": 12.76, "film's_density_g/cm³": 5.88}, "charge": "−1", "hydrogen_is": "H on metal", "atoms_within_4_Å_of_the_defect_or_described_below,_by_their_numbers_in_this_cell,_xyz_in_Å": "H 168: 0.00 0.00 0.00; Ga 36: 0.63 1.17 0.96; Zn 53: -0.02 -1.63 0.86; O 98: 1.46 -1.93 -0.37; O 163: 0.69 2.32 -0.53; O 132: 0.77 -0.43 2.36; Zn 54: -0.62 1.54 -1.91; O 83: -1.98 -1.49 0.63; O 95: 0.86 0.34 -2.45; Ga 31: 0.89 -1.46 -2.01; O 112: -1.00 1.74 1.75; Zn 71: -2.22 0.19 1.45; O 79: -2.01 0.11 -1.78; Ga 43: -2.06 -1.63 -1.22; O 162: 2.63 1.14 1.01; In 7: 2.42 1.52 -1.42; O 131: -0.60 -2.49 -1.93; O 122: -0.19 -3.21 2.06; O 152: -2.07 2.93 -1.42; O 94: 3.53 -0.22 -1.57; In 19: -2.01 3.33 0.62; In 5: 3.43 -1.97 -0.01", "about_this_form": ["This form came from a search for H on metal, which usually isn't the lowest at this charge: in r²SCAN a hydroxyl beside a metal–metal bond is often lower."], "atoms": [{"line": "O 1s of atom 132", "is": "the most changed O within 4 Å", "neighbours_(and_how_many_O_each_metal_has)": "Zn at 2.08 Å (4 O), Ga at 2.13 Å (4 O), In at 2.16 Å (6 O), In at 2.17 Å (5 O)", "from_the_defect_Å": 2.52, "in_the_perfect_film": "Ga at 1.99 Å (5 O), Zn at 2.06 Å (4 O), In at 2.22 Å (6 O), In at 2.34 Å (5 O)", "moved_from_there_Å": 0.2, "initial-state_shift_in_r²SCAN_eV": -0.35, "of_which_the_change_from_the_perfect_film_eV": -0.42, "shift_with_the_hole_eV": {"r²SCAN": -0.59, "LAK": -0.58, "HSE06": -0.61}}, {"line": "Ga 2p of atom 36", "is": "the nearest metal to an H on metal", "neighbours": "O at 1.89, 1.90, 2.00 and 2.13 Å; H at 1.64 Å; nearest metal Zn at 2.87 Å", "from_the_defect_Å": 1.64, "in_the_perfect_film": "O at 1.83, 1.91, 1.99, 2.00 and 2.06 Å; nearest metal In at 3.01 Å", "moved_from_there_Å": 0.53, "initial-state_shift_in_r²SCAN_eV": 0.03, "of_which_the_change_from_the_perfect_film_eV": -0.21, "shift_with_the_hole_eV": {"r²SCAN": -0.18, "LAK": -0.16, "HSE06": -0.19}}], "other_atoms_within_4_Å": {"columns": "the atom (and its neighbours), its distance from the defect in Å, its initial-state shift in r²SCAN, and the change in that from the perfect film, in eV", "rows": ["Zn 53 (4 O and 1 H, was 4 O) 1.84 -0.25 -0.18", "O 98 (InGaZn) 2.45 -0.35 -0.28", "O 163 (InGaZn) 2.48 -0.84 -0.31", "Zn 54 (5 O) 2.53 -0.56 0.06", "O 83 (GaZn2) 2.56 -0.49 -0.24", "O 95 (InGa2Zn) 2.62 0.05 0.08", "Ga 31 (4 O) 2.64 -0.19 -0.07", "O 112 (In2GaZn) 2.66 0.12 0.01", "Zn 71 (4 O) 2.66 0.28 0.09", "O 79 (InGaZn) 2.69 -0.67 -0.09", "Ga 43 (4 O) 2.89 -0.72 -0.06", "O 162 (In2Ga2) 3.04 0.17 0.07", "In 7 (6 O) 3.19 -0.21 -0.02", "O 131 (Ga2Zn) 3.21 -0.33 -0.15", "O 122 (InGaZn2) 3.82 0.26 -0.26", "O 152 (In3Zn) 3.86 -0.10 -0.02", "O 94 (In3) 3.87 -0.64 0.08", "In 19 (6 O) 3.94 -0.06 -0.07", "In 5 (6 O) 3.96 -0.05 -0.03"]}, "initial-state_shifts_in_r²SCAN_of_the_cell's_96_O": {"mean_change_from_the_perfect_film_of_the_12_within_4_Å_eV": -0.13, "greatest_eV": {"here": 0.9, "at_the_same_sites_in_the_perfect_film": 0.93}, "number_over_+0.8_eV": {"here": 1, "at_the_same_sites_in_the_perfect_film": 2}}, "rough_addition_to_the_shifts_beside_the_defect_if_it_were_alone,_with_no_background_or_free_carriers,_as_a_point_charge_in_the_film's_calculated_static_permittivity_eV": -0.2, "mean_seconds_for_one_hole_on_16_vCPUs,_with_the_last_two_starting_from_r²SCAN's_orbitals": {"the start in PBEsol": 246, "r²SCAN": 443, "LAK": 517, "HSE06": 2560}, "run_times": ["r²SCAN ground state, with core levels and field gradients, in VASP, 2 runs (168 to 169 atoms): 525 to 926 s each on 16 vCPUs (AMD EPYC).", "single points with a core hole in r²SCAN, then LAK, then HSE06, in VASP, 2 runs (169 atoms): 3,450 to 4,084 s each on 16 vCPUs (AMD EPYC, Intel Xeon).", "LAK ground state, with core levels and field gradients, in VASP (169 atoms): 1,102 s on 16 vCPUs (AMD EPYC).", "HSE06 ground state, with core levels and field gradients, in VASP (169 atoms): 2,819 s on 16 vCPUs (AMD EPYC)."]}